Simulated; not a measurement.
{"formula": "CaY2S4", "space_group": "Pnma", "property": "vacancy", "of": {"defect": "Ca vacancy", "charge": 0}, "method": {"name": "r²SCAN supercell, relaxed in a fixed cell", "program": "dft", "known_error": "In 25 pure metals the vacancy's energy was 0.3 eV from the measured one on average and up to 1.1 eV off, and five vacancies other than O's in compounds with a gap were 0.2 to 1.1 eV too low; no alloy or metallic compound was checked, and of magnetic compounds only two oxides, whose O vacancies were 0.3 and 0.9 eV too high."}, "notes": ["It is in a supercell of 84 atoms that repeats every 11.7 Å.", "In the compound the chemical potential of Ca is at most its element's, and wherever it is lower, the vacancy costs less by as much.", "Only the neutral defect was calculated, though in a crystal with a gap a charged one may cost less.", "The remaining notes are on the crystal's structure and ground state.", "The gap in r²SCAN is typically 20 to 30% too narrow, by our tests."], "caution": "Some of these results are doubtful; see the notes after them.", "structure": {"cell": {"a": 12.997, "b": 3.898, "c": 13.133}, "sites": [["Ca", "4c", 0.1298, 0.25, 0.0819], ["Y", "4c", 0.3541, 0.25, 0.2967], ["Y", "4c", 0.3917, 0.25, 0.9168], ["S", "4c", 0.0288, 0.25, 0.8824], ["S", "4c", 0.2442, 0.25, 0.4744], ["S", "4c", 0.2821, 0.25, 0.737], ["S", "4c", 0.4672, 0.25, 0.1173]], "relaxed_in": "r²SCAN", "starting_structure": "a calculated one from the Materials Project"}, "values": {"formation_energy_with_its_atom_put_in_its_element_eV": 7.41, "element_as": "fcc Ca (space group Fm-3m)", "change_of_net_moment_muB": 0.0}, "ground_state": {"method": "r²SCAN", "program": "dft", "energy_above_hull_meV_per_atom": 0, "magnetic_order": "none"}, "notes_on_the_results": {"notes": ["With no atom moved, it would take 7.87 eV in a run without spin, and perhaps far less with spin.", "Relaxing moves the nearest atoms: 7 S by between 0.27 Å inwards and 0.18 Å outwards. That counts only the distance from the site, and the whole move is up to 0.76 Å. The only distance that shortens by 0.4 Å or more, to under 3.6 Å, is S–S, from 3.57 to 2.13 Å.", "The crystal's gap in r²SCAN is 1.93 eV, and the vacancy leaves no level deep in it, and no free electrons or holes. Its empty levels lie down to about 0.2 eV under the conduction band.", "A learned potential (PET-OMat) gave DFT its first guess, and found no other low minimum by pushing the atoms around this vacancy. Four further starting structures for DFT had a new bond between two of the vacancy's anions. One of those gave the lowest form. Also relaxed: the same site from its first guess, 0.01 eV higher (its largest move is S's 0.22 Å); the same site from a starting structure with bonded anions, 0.12 eV higher (its largest move is S's 1.14 Å and its shortest new contact is S–S at 2.11 Å); the same site from a starting structure with bonded anions, 0.17 eV higher (its largest move is S's 0.95 Å and its shortest new contact is S–S at 2.12 Å).", "The remaining notes are on the crystal's structure and ground state.", "Learned potentials relaxed some other structures of this formula and put them higher, and DFT didn't calculate them, so one may still be lower."]}, "run_times": {"this_property": ["The learned potential PET-OMat, relaxations of a supercell with a vacancy (83 atoms, 1 defect position): 43 s on 16 vCPUs (AMD EPYC).", "r²SCAN relaxation in a fixed cell, 7 runs (4 k-points): from 34 s (84 atoms, 5 steps) to 90 s (83 atoms, spin-polarised, 5 steps) on 16 vCPUs (AMD EPYC), summing to 6.2 min.", "r²SCAN single point, 14 runs (83 atoms): from 22 s (4 k-points) to 62 s (4 k-points, spin-polarised) on 16 vCPUs (AMD EPYC), summing to 8.9 min.", "r²SCAN single point, 2 runs (28 atoms): 26 s (12 k-points) and 41 s (24 k-points) on 4 vCPUs (Intel Xeon).", "Together these used 4.3 vCPU-hours.", "Its runs, timed or not, include those on the perfect crystal, but not any shared ones behind its element's energy."]}}